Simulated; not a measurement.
{"formula": "Sc2MnRu5B2", "space_group": "P4/mbm", "property": "orbital make-up of the electronic states", "method": {"name": "r²SCAN, with Löwdin's projections of the states", "program": "our DFT code", "known_error": "In our tests on 61 crystals, our DFT code and VASP agreed within 0.05 eV on a centre and 1 point on a share nine times in ten, but another choice of orbitals often changes a share by 10 to 60% of itself, and typically moves a centre by 0.1 eV, or by 0.3 for an early metal's d and 0.7 for a metal's p."}, "notes": ["Our DFT code projects the states on free atoms' orbitals, made orthogonal by Löwdin's method, and our own script averages over energy, so counts and shares are approximate.", "A shell's centre is the mean energy of the middle 80% of its filled states, over all its element's atoms, and its marks are the means around their 10% and 90% points. Its count includes its share of the bonds, so a formally empty shell has one too.", "Energies are from the Fermi level, and states are counted down to −12 eV, or −17 for Sc 3d and B 2p. A shell may have gaps between its marks, so its centre is a mean and needn't be a level. Weight in a distant band can pull a mark far out, and the centre too.", "Densities of states are of both spins, and are converged to about 5%, except beside narrow peaks and in dips. Those at the Fermi level are averaged over about 0.1 eV, so beside a steep edge they take in its tail.", "The rest of the states lies in shells that aren't named, such as most elements' outer s, or in no orbital, as between the atoms. Most metals' empty p shells aren't projected on, so their neighbours' counts and shares take in part of that weight.", "The d shell of Sc is wide enough to take in part of the neighbours' states, so its weight in the filled states and at the Fermi level can be too high.", "The remaining notes are on the crystal's structure and ground state.", "r²SCAN can give a metal moments that are too large, or that the real one lacks, and can choose the wrong order."], "values": {"filled_shells": {"Sc 3d": {"electrons_per_atom": 1.8, "centre_eV": -2.2, "lower_mark_eV": -5.0, "upper_mark_eV": -0.5}, "Mn 3d": {"electrons_per_atom": 5.5, "centre_eV": -2.56, "lower_mark_eV": -4.3, "upper_mark_eV": -0.8}, "Ru 4d": {"electrons_per_atom": 7.3, "centre_eV": -2.48, "lower_mark_eV": -5.0, "upper_mark_eV": -0.6}, "B 2p": {"electrons_per_atom": 2.4, "centre_eV": -3.95, "lower_mark_eV": -5.7, "upper_mark_eV": -1.1}}, "states_at_the_fermi_level_per_eV_per_atom": 0.64, "mean_states_per_eV_per_atom_in_ranges_from_the_fermi_level": {"−1.5 to 0 eV": 1.11, "−0.3 to 0 eV": 0.75, "0 to 0.3 eV": 0.66, "0 to 1.5 eV": 0.4}, "shares_at_the_fermi_level_percent": {"Ru 4d": 65, "Sc 3d": 10, "Mn 3d": 7, "B 2p": 7, "the rest": 12}, "states_at_the_fermi_level_per_eV_per_atom_of_its_element": {"Sc 3d": 0.32, "Mn 3d": 0.45, "Ru 4d": 0.83, "B 2p": 0.21}}, "structure": {"cell": {"a": 9.279, "c": 3.021}, "sites": [["Sc", "4g", 0.1744, 0.6744, 0], ["Mn", "2a", 0, 0, 0], ["Ru", "2c", 0, 0.5, 0.5], ["Ru", "8j", 0.0717, 0.2137, 0.5], ["B", "4g", 0.3753, 0.8753, 0]], "relaxed_in": "r²SCAN", "starting_structure": "a calculated one from the Alexandria database"}, "ground_state": {"method": "r²SCAN", "program": "our DFT code", "energy_above_hull_meV_per_atom": 0, "magnetic_order": "ferromagnetic"}, "notes_on_the_results": {"notes": ["Within 1.5 eV of the Fermi level the density of states, per eV and atom and averaged over about 0.1 eV, is highest (1.37) at −1.10 eV. Within 1.5 eV of the Fermi level it is lowest (0.24) at +1.05 eV."]}, "run_times": {"this_property": ["Our DFT code, r²SCAN single point with density of states (20 atoms, 192 k-points, 1,078-point k-mesh for the density of states, spin-polarised): 96 s on 16 vCPUs (AMD EPYC)."]}}